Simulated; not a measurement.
{"formula": "Zr2Rh3Pd3", "space_group": "Pmmm", "property": "magnetic ground state among collinear orders", "method": {"name": "r²SCAN", "program": "dft", "known_error": "On metals with no moment on V to Ni or in an f shell in our tests, it told rightly whether a magnet has a net moment or is an antiferromagnet in 4 of 7, gave moments to 7 of 18 that have no magnetic order, and made weak magnets' moments several times too large. Its competing phases and elements may have used any of our builds. Put on one zero, their energies agreed within 0.13 meV per atom in nine of ten, but about one magnetic run in fifty ended in another state."}, "notes": ["The moments are spins alone, and a site's is that within a sphere whose radius is about 0.4 of its atom's shortest bond.", "A label such as Rh1 counts that element's sites, in the structure's order."], "caution": "Some of these results are doubtful; see the notes after them.", "values": {"magnetic_order": "ferromagnetic", "kind_of_order_is_decided_in_this_method": true, "net_moment_μB_per_formula_unit": 1.04, "magnetisation_T": 0.097, "site_moments_μB": {"Zr": -0.04, "Rh1": 0.25, "Rh2": 0.26, "Rh3": 0.34, "Pd1": 0.12, "Pd2": 0.14}, "spin_polarisation_at_fermi_level_percent": -9, "list_of_orders": [{"order": "parallel spins", "energy_meV_per_magnetic_atom": 0}, {"order": "another order (0.2 μB on only 1/3 of the Rh)", "energy_meV_per_magnetic_atom": 6.4}, {"order": "no moments", "energy_meV_per_magnetic_atom": 6.9}]}, "structure": {"cell": {"a": 3.966, "b": 4.029, "c": 7.8}, "sites": [["Zr", "2q", 0, 0, 0.2453], ["Rh", "1b", 0.5, 0, 0], ["Rh", "1d", 0.5, 0, 0.5], ["Rh", "1e", 0, 0.5, 0], ["Pd", "1g", 0, 0.5, 0.5], ["Pd", "2t", 0.5, 0.5, 0.2493]], "relaxed_in": "r²SCAN", "starting_structure": "a calculated one from the Materials Project"}, "ground_state": {"method": "r²SCAN", "program": "dft", "energy_above_hull_meV_per_atom": 42}, "notes_on_the_results": {"notes": ["By their coarse meshes of k-points, the list's energies can be several meV off.", "The polarisation is averaged over about 0.1 eV, and is negative since it favours the minority spin.", "DFT often gives a metal weak moments that the real one lacks, so this one's may not be real.", "This is the lowest state found from 16 collinear starts. The list's distances and energies, per Rh, are from rougher runs with fewer k-points, on the structure relaxed from parallel spins. With the two compared states relaxed and with the full k-points, the best other state lies 4.1 meV per Rh higher.", "The ground state leaves out spin–orbit coupling, which is strong on Rh, and can change or remove the moments, and with them the order and any gap."]}}